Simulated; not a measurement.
{"formula": "Hf4MoIr3", "space_group": "I4/mmm", "property": "Mössbauer parameters", "of": {"nucleus": "193Ir"}, "method": {"name": "r²SCAN", "program": "dft", "known_error": "These runs use's own PAW data, which differ from the ground state's."}, "notes": ["Spin–orbit coupling is left out, which can move the gradients at and beside Hf and Ir. In our tests it moved some heavy elements' by next to nothing, and Bi's in Bi₂Se₃ by over half."], "values": {"sites": {"Ir1": {"isomer_shift_mm_per_s": 1.2, "quadrupole_splitting_mm_per_s": 2.39, "Vzz_1e21_V_per_m2": 15.5, "asymmetry": 0, "Vzz_axis": "along c"}, "Ir2": {"isomer_shift_mm_per_s": 1.36, "quadrupole_splitting_mm_per_s": -1.88, "Vzz_1e21_V_per_m2": -12.2, "asymmetry": 0, "Vzz_axis": "along c"}}, "mean_isomer_shift_mm_per_s": 1.31}, "structure": {"cell": {"a": 4.656, "c": 12.85}, "sites": [["Hf", "8g", 0, 0.5, 0.125], ["Mo", "2a", 0, 0, 0], ["Ir", "2b", 0, 0, 0.5], ["Ir", "4e", 0, 0, 0.2509]], "relaxed_in": "r²SCAN", "starting_structure": "a calculated one from the Alexandria database"}, "ground_state": {"method": "r²SCAN", "program": "dft", "energy_above_hull_meV_per_atom": 3, "magnetic_order": "none"}, "notes_on_the_results": {"notes": ["The parameters are for atoms at rest. Velocities are for the γ ray of 73 keV. The splitting has the sign of eQVzz, for the ground level's tabulated quadrupole moment Q of +751 mb (Stone, IAEA, INDC(NDS)-0833, 2021). A site's number counts its element's sites in the structure's order.", "By Löwdin's projections in the DFT code, Ir1's d orbitals hold 7.87 electrons, and dxy + dx²−y² − (dxz + dyz)/2 − dz² is +0.01, with z along the axis of Vzz; Ir2's d orbitals hold 8.01 electrons, and dxy + dx²−y² − (dxz + dyz)/2 − dz² is +0.07, with z along the axis of Vzz. These counts move charge from anions to cations, so they compare only between sites with like neighbours, and to about 0.03 electron. A positive imbalance makes Vzz more positive, but uneven p orbitals, which aren't counted, often outweigh it.", "The isomer shift is against Ir metal, from the density at the nucleus by a straight line that is fitted to the measured shifts of 7 sites. So few sites make the known error itself unsure, and five of them are complex ions, which we calculated in salts of our own choice."]}, "run_times": {"this_property": ["r²SCAN single point with electric field gradients (8 atoms, 3,087 k-points): 2.0 min on 4 vCPUs (Intel Xeon).", "r²SCAN single point with electric field gradients on a coarser k-mesh as a check (8 atoms, 1,600 k-points): 52 s on 4 vCPUs (Intel Xeon).", "r²SCAN single point (8 atoms, 800 k-points): 33 s on 4 vCPUs (AMD EPYC).", "Together these used 14 vCPU-minutes."]}}